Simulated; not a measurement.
{"reaction": "Ni(CO)3(PF3) → Ni(CO)2(PF3) + CO", "what": "Loss of CO from tricarbonyl(trifluorophosphine)nickel as a neutral molecule, in the gas", "ligands": {"CO": "carbonyl", "PF3": "trifluorophosphine"}, "about": "Each species is calculated as one uncharged molecule in vacuum, in its lowest form found, whatever its form in a real solid, liquid or vapour. Molecules are chosen to fill series, and some have never been made.", "series": ["Loss of CO from Ni(CO)3Z (Z neutral) as a neutral molecule, in the gas"], "method": {"program": "The DFT code, in Gaussian basis sets, with all electrons and scalar relativity (X2C).", "structures": "Shapes, conformers and spins were searched with the learned potential OrbMol-v2. The lowest few of each spin were then relaxed in PBE0-D3(BJ), which also gave the harmonic vibrations. That used x2c-TZVPPall on C and H, and the energies' basis on other atoms.", "energies": "Single points on those structures, each with a search for lower electronic states, in x2c-TZVPPall (quadruple zeta from K on) with added diffuse functions, and with no counterpoise correction. Open shells are unrestricted, and so is a singlet where that lowers it. Each species has the spin that is lowest in ωB97M-V, which is the main method. ωB97M(2) is a double hybrid.", "CCSD(T)": "On restricted Hartree–Fock orbitals, in x2c-TZVPPall, plus MP2's change on going to x2c-QZVPPall with added diffuse functions. Hf to Hg instead have cc-pwCVTZ-PP and cc-pwCVQZ-PP, with core potentials. The valence is correlated, with any shells just under it, and the rest is frozen. It isn't extrapolated to a complete basis.", "thermal_terms": "An ideal gas at 1 bar, of rigid rotors with PBE0-D3(BJ)'s unscaled harmonic vibrations. The entropy of modes under about 100 cm⁻¹ is damped by Grimme's formula. Only one conformer counts, so entropies and free energies of floppy molecules are rough. All the methods share these terms, and the spin–orbit shift.", "charges_and_bond_orders": "Intrinsic charges and spin populations come from the DFT code's own form of intrinsic atomic orbitals, and bond orders are Wiberg–Mayer indices in similar orbitals.", "spin_orbit_coupling": "Only degenerate radicals' first-order lowering is counted, from their PBE0 orbitals, or for a free atom from the DFT code's built-in PBE atom."}, "check_against_measurements": "On 25 measured binding enthalpies of neutral ligands (mostly CO on transition metals, and amines and ethers on group 13), ωB97M-V is off by a mean of 13 kJ/mol (12%), and misses the marks that were set beforehand. Its changes between like molecules are 52% off, and 23 of the 27 clear ones have the right sign. The other methods' mean errors are PBE0-D3(BJ) 14% (a miss), r²SCAN-D4 17% (a miss), ωB97M(2) 27% (a miss), CCSD(T) 9.9% on 18. CCSD(T)'s leaves out 2 cases with a free Cu atom or opposed spins, withheld by a rule made after this check showed that such values can be far off.", "check_of_the_search": "Of 139 random reactions that were searched again, with 2.5 times the effort and other random starts, 0 of 263 species and 2 of 32 saddles came out over 4 kJ/mol lower. The largest fall in a barrier was 41 kJ/mol (13%). The reaction enthalpies moved by a mean of 0.1 kJ/mol (0.04%). That leaves out 1 whose repeat hadn't ended.", "doubts": ["Some of these results are doubtful; see the notes after them."], "products_less_reactants": {"enthalpy_at_298_K_kJ_per_mol": {"ωB97M-V": 108.6, "PBE0-D3(BJ)": 126.0, "r²SCAN-D4": 153.3, "ωB97M(2)": 169.3, "CCSD(T)": 136.6}, "agreement": "The 5 values agree on its sign. They span 61 kJ/mol, or 56% of ωB97M-V's.", "its_parts_kJ_per_mol": {"ωB97M-V electronic energy": 115.1, "spin–orbit shift": 0.0, "PBE0-D3(BJ) zero-point energy": -9.4, "heating to 298 K": 2.9}, "PBE0-D3(BJ)_entropy_at_298_K_J_per_mol_K": 163, "ωB97M-V_Gibbs_energy_at_1_bar_kJ_per_mol": {"298 K": 60, "500 K": 26, "700 K": -7}, "D3(BJ)_dispersion's_part_of_PBE0's_value_kJ_per_mol": 8.7}, "the_broken_bond_in_PBE0-D3(BJ)": {"ligand": "CO", "distances_Å": {"Ni–C": 1.799}, "bond_order": 0.6, "relaxed_force_constant_N_per_m": 234, "ligand's_intrinsic_charge_e": -0.18, "ligand's_Bader_charge_e": -0.12, "electronic_energy_to_part_the_unrelaxed_fragments_kJ_per_mol": 174, "their_relaxation_afterwards_kJ_per_mol": {"the rest": -41, "the ligand": -1}}, "repeat_with_ωB97M-V's_structures": {"reaction": {"enthalpy_at_298_K_kJ_per_mol": {"ωB97M-V": 109.2, "PBE0-D3(BJ)": 125.8, "r²SCAN-D4": 152.5, "ωB97M(2)": 169.4}, "change_from_the_first_kJ_per_mol": {"ωB97M-V electronic energy": 0.4, "zero-point energy": 0.2}}}, "ceilings_on_the_rate": {"method": "A rough ceiling, as no path was searched: the equilibrium constant, times the rate at which the two products would rejoin if every collision of hard spheres 5 Å across did so, and at most kT/h. A barrier to rejoining, a change of spin or the need to line up makes the real rate lower, perhaps by powers of ten. It's the forward rate alone, in the high-pressure limit, so a small molecule at a reactor's pressure can be far slower, and a surface far faster. The rates aren't checked against measurements, and an error of 10 kJ/mol changes one 8-fold at 300 °C. The methods share their entropies, whose error can be tenfold too, and isn't in the spread.", "200 °C": {"log10_of_the_rate_per_s": {"ωB97M-V": 6.5, "PBE0-D3(BJ)": 4.6, "r²SCAN-D4": 1.6, "ωB97M(2)": -0.2, "CCSD(T)": 3.4}, "spread_across_methods_in_powers_of_ten": 6.7, "in_ωB97M-V": {"set_by": "the products' parting", "ΔH_kJ_per_mol": 107, "log10_of_the_prefactor_of_exp(−ΔH/RT)_per_s": 18.4}}, "300 °C": {"log10_of_the_rate_per_s": {"ωB97M-V": 8.6, "PBE0-D3(BJ)": 7.0, "r²SCAN-D4": 4.5, "ωB97M(2)": 3.0, "CCSD(T)": 6.0}, "spread_across_methods_in_powers_of_ten": 5.5, "in_ωB97M-V": {"set_by": "the products' parting", "ΔH_kJ_per_mol": 107, "log10_of_the_prefactor_of_exp(−ΔH/RT)_per_s": 18.3}}, "400 °C": {"log10_of_the_rate_per_s": {"ωB97M-V": 10.0, "PBE0-D3(BJ)": 8.7, "r²SCAN-D4": 6.6, "ωB97M(2)": 5.3, "CCSD(T)": 7.9}, "spread_across_methods_in_powers_of_ten": 4.7, "in_ωB97M-V": {"set_by": "the products' parting", "ΔH_kJ_per_mol": 106, "log10_of_the_prefactor_of_exp(−ΔH/RT)_per_s": 18.2}}}, "species": [{"species": "Ni(CO)3(PF3)", "name": "tricarbonyl(trifluorophosphine)nickel", "formula": "C3F3NiO3P", "spin": "singlet", "starts_relaxed": {"by the learned potential": 16, "by DFT, until clearly higher": 3}, "in_PBE0-D3(BJ)": {"bonds_to_the_centre": [{"ligand": "CO", "count": 3, "distances_Å": {"Ni–C": 1.799}, "bond_order": 0.6, "relaxed_force_constant_N_per_m": 234, "ligand's_intrinsic_charge_e": -0.18}, {"ligand": "PF3", "count": 1, "distances_Å": {"Ni–P": 2.098}, "bond_order": 0.49, "relaxed_force_constant_N_per_m": 172, "ligand's_intrinsic_charge_e": -0.02}], "angles_degrees": {"C–Ni–C": [111], "C–Ni–P": [108]}, "centre's_charge_e": {"intrinsic": 0.56, "Bader": 0.35}, "dipole_moment_D": 0.43, "highest_filled_level_eV": -7.75, "orbital_gap_eV": 6.46, "zero_point_energy_kJ_per_mol": 91.8, "entropy_at_298_K_J_per_mol_K": 465, "strongest_harmonic_infrared_bands_[cm⁻¹,km/mol]": [[470, 85], [485, 73], [885, 773], [2149, 1939], [2205, 238]], "atoms_Å": "Ni 0.000 0.000 0.000; C -0.218 -1.427 -1.074; O -0.356 -2.326 -1.749; C -0.934 1.409 -0.616; O -1.525 2.295 -1.002; C 1.744 0.410 0.164; O 2.842 0.667 0.269; F -1.243 -1.942 2.181; P -0.739 -0.490 1.901; F -1.978 0.277 2.466; F 0.188 -0.342 3.150"}}, {"species": "Ni(CO)2(PF3)", "name": "dicarbonyl(trifluorophosphine)nickel", "formula": "C2F3NiO2P", "spin": "singlet", "starts_relaxed": {"by the learned potential": 16, "by DFT, until clearly higher": 2}, "in_PBE0-D3(BJ)": {"bonds_to_the_centre": [{"ligand": "CO", "count": 2, "distances_Å": {"Ni–C": 1.779}, "bond_order": 0.7, "relaxed_force_constant_N_per_m": 255, "ligand's_intrinsic_charge_e": -0.16}, {"ligand": "PF3", "count": 1, "distances_Å": {"Ni–P": 2.083}, "bond_order": 0.57, "relaxed_force_constant_N_per_m": 180, "ligand's_intrinsic_charge_e": -0.01}], "angles_degrees": {"C–Ni–C": [124], "C–Ni–P": [116, 119]}, "centre's_charge_e": {"intrinsic": 0.34, "Bader": 0.32}, "dipole_moment_D": 0.3, "highest_filled_level_eV": -7.4, "orbital_gap_eV": 4.58, "zero_point_energy_kJ_per_mol": 69.0, "entropy_at_298_K_J_per_mol_K": 430, "strongest_harmonic_infrared_bands_[cm⁻¹,km/mol]": [[502, 209], [884, 665], [888, 151], [2127, 1356], [2183, 393]], "atoms_Å": "Ni 0.000 0.000 0.000; C -1.642 0.364 -0.580; O -2.686 0.591 -0.961; C 0.580 0.357 1.642; O 0.962 0.579 2.687; F 1.018 -1.255 -2.772; P 1.366 -0.902 -1.288; F 2.710 -0.158 -1.573; F 1.938 -2.297 -0.879"}}, {"species": "CO", "name": "carbon monoxide", "formula": "CO", "smiles": "[C-]#[O+]", "spin": "singlet"}], "notes_on_the_results": {"doubts": ["ωB97M-V's reaction energy is 28 kJ/mol below CCSD(T)'s 143 (both electronic), so the main value is unsure.", "The DFT code warned of Ni(CO)3(PF3) in CCSD(T) (failed full ci check), so that method's value is less sure."]}, "run_times": ["search over shapes, conformers and spins, with the learned potential OrbMol-v2, 3 runs (2 to 11 atoms): 11 to 38 s each on 4 vCPUs (AMD EPYC, Intel Xeon).", "PBE0-D3(BJ) relaxations and vibrations, in the DFT code (11 atoms): 557 s on 8 vCPUs (AMD EPYC).", "single points in four functionals, with PBE0's charges and bond orders, in the DFT code, 2 runs (11 atoms): 87 to 122 s each on 8 vCPUs (AMD EPYC).", "PBE0-D3(BJ) relaxations and vibrations, in the DFT code, 2 runs (2 to 9 atoms): 6 to 603 s each on 4 vCPUs (AMD EPYC).", "single points in four functionals, with PBE0's charges and bond orders, in the DFT code, 4 runs (2 to 9 atoms): 9 to 140 s each on 4 vCPUs (AMD EPYC, Intel Xeon).", "CCSD(T) in a triple-zeta basis, and MP2 in a quadruple-zeta one, in the DFT code, 2 runs (9 to 11 atoms): 231 to 598 s each on 16 vCPUs (AMD EPYC).", "CCSD(T) in a triple-zeta basis, and MP2 in a quadruple-zeta one, in the DFT code (2 atoms): 3 s on 4 vCPUs (AMD EPYC).", "PBE0-D3(BJ) single points of the two unrelaxed fragments, in the DFT code (9 atoms): 19 s on 4 vCPUs (AMD EPYC).", "ωB97M-V relaxation and vibrations, in the DFT code (11 atoms): 516 s on 16 vCPUs (AMD EPYC).", "ωB97M-V relaxation and vibrations, in the DFT code (9 atoms): 948 s on 8 vCPUs (Intel Xeon).", "ωB97M-V relaxation and vibrations, in the DFT code (2 atoms): 14 s on 4 vCPUs (AMD EPYC)."]}